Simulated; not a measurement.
{"formula": "Cs2SeI", "space_group": "I4/mmm", "property": "orbital make-up of the electronic states", "method": {"name": "r²SCAN+rVV10, with Löwdin's projections of the states", "program": "our DFT code", "known_error": "In our tests on 61 crystals, our DFT code and VASP agreed within 0.05 eV on a centre and 1 point on a share nine times in ten, but another choice of orbitals often changes a share by 10 to 60% of itself, and typically moves a centre by 0.1 eV, or by 0.3 for an early metal's d and 0.7 for a metal's p."}, "notes": ["Our DFT code projects the states on free atoms' orbitals, made orthogonal by Löwdin's method, and our own script averages over energy, so counts and shares are approximate.", "A shell's centre is the mean energy of the middle 80% of its filled states, over all its element's atoms, and its marks are the means around their 10% and 90% points. Its count includes its share of the bonds, so a formally empty shell has one too.", "Energies are from the valence-band top, and states are counted down to −17 eV. A shell may have gaps between its marks, so its centre is a mean and needn't be a level. Weight in a distant band can pull a mark far out, and the centre too.", "The shares of the highest filled and the lowest empty state are means over any states that are degenerate with them. Those within 0.3 eV can differ, since a flatter band nearby can outweigh that state.", "The rest of the states lies in shells that aren't named, such as most elements' outer s, or in no orbital, as between the atoms. At the lowest empty state it is so large that the named shells are a poor description. Most metals' empty p shells aren't projected on, so their neighbours' counts and shares take in part of that weight.", "The empty d shell of Cs isn't projected on, so the other atoms' shares take in part of that weight.", "These states are calculated without spin–orbit coupling, which would split Cs 5p, I 5p and Se 4p.", "The remaining notes are on the crystal's structure and ground state.", "The gap in r²SCAN+rVV10 is typically 20 to 30% too narrow, by our tests.", "With spin–orbit coupling a gap in r²SCAN+rVV10 is usually too narrow, so it needn't be nearer the real one than the gap without."], "values": {"filled_shells": {"Cs 5p": {"electrons_per_atom": 6.0, "centre_eV": -8.73, "lower_mark_eV": -9.0, "upper_mark_eV": -8.5}, "Se 4p": {"electrons_per_atom": 4.8, "centre_eV": -1.6, "lower_mark_eV": -4.0, "upper_mark_eV": -0.2}, "I 5p": {"electrons_per_atom": 5.7, "centre_eV": -2.13, "lower_mark_eV": -2.6, "upper_mark_eV": -1.4}}, "shares_within_0.3_eV_of_the_valence_band_top_percent": {"Se 4p": 92, "I 5p": 3, "the rest": 5}, "shares_within_0.3_eV_of_the_conduction_band_bottom_percent": {"Se 4p": 60, "I 5p": 1, "the rest": 39}, "shares_of_the_highest_filled_state_percent": {"Se 4p": 95, "I 5p": 3, "the rest": 2}, "shares_of_the_lowest_empty_state_percent": {"Se 4p": 56, "I 5p": 1, "the rest": 43}}, "structure": {"cell": {"a": 9.14, "c": 8.308}, "sites": [["Cs", "8h", 0.2607, 0.2607, 0], ["Se", "4e", 0, 0, 0.1458], ["I", "4d", 0, 0.5, 0.25]], "relaxed_in": "r²SCAN+rVV10", "starting_structure": "a calculated one from the Alexandria database"}, "ground_state": {"method": "r²SCAN+rVV10", "program": "our DFT code", "energy_above_hull_meV_per_atom": 54, "magnetic_order": "none"}, "notes_on_the_results": {"notes": ["The highest energy at which Cs 5p holds most of the states is −8.35 eV, and the next band begins 4.90 eV above that."]}, "run_times": {"this_property": ["Our DFT code, r²SCAN+rVV10 single point with density of states (8 atoms, 4×4×4 k-mesh, 9×9×9 k-mesh for the density of states): 10 s on 16 vCPUs (AMD EPYC)."]}}